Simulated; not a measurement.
{"property": "core-level binding energies and their shifts (XPS)", "surface": "amorphous SiO₂ with 4.1 OH per nm²", "species": "Mo(NtBu)2(NMe2)2 (bis(tert-butylimido)bis(dimethylamido)molybdenum), after a reaction on the surface. It has become C12H31MoN4 (with H from the slab, bonded to the surface's O). Within the slab 1 O–H bond opened.", "structure_from": "r²SCAN+rVV10 in our DFT code relaxed it, after a search with a learned potential. That search was for the whole adsorbate and met this product on the way, so other products may lie lower, and the barrier to it wasn't calculated. In that functional it lies at -2.17 eV from the clean slab and the free adsorbate.", "series": ["Core levels of the products of the adsorption of compounds of Mo on amorphous SiO₂ with 4.1 OH per nm², changing the ligands", "Core levels of the products of the adsorption of Mo(NtBu)2(NMe2)2 on hydroxylated amorphous oxides, changing the oxide", "Core levels of the products of the adsorption of Mo(NtBu)2(NMe2)2 on the metals, nitrides and oxides that meet in selective deposition, changing the surface", "Core levels of the products of the adsorption of Mo(NtBu)2(NMe2)2 on amorphous SiO₂, changing how the surface is ended"], "slab": "The slab was cut from a glass that the learned potential PET-MAD-S 1.6 quenched from the melt, and that r²SCAN+rVV10 relaxed to zero stress. Its lower part is held, and the cut bonds there are capped with H or OH. That potential chose which silanols to condense, and annealed the top, and r²SCAN+rVV10 then chose among several forms. The cell holds 2 copies of that patch, and the counts and areas in its description are for one. Here its cell has 120 O, 58 Si, 54 H, Mo, 12 C and 4 N in all, on 2.90 nm², which makes 0.34 of the added species per nm². This is one patch of 1.5 nm² of one glass, whose sites differ from each other and from other patches'. It has strained small rings, and hollows about 5 Å deep. The clean face is metastable, as a rearranged form of a slab of 101 atoms lies about 1.6 eV lower in r²SCAN+rVV10.", "definition": "A binding energy is the energy that takes one electron out of that atom's core shell, with the other electrons relaxed and the nuclei held, as in the main line of an X-ray photoelectron spectrum (XPS). It counts from the clean face's vacuum level, with the substrate's own lines held where they are on the clean face, as spectra are aligned in practice. A measured spectrum counts from the sample's Fermi level, and so lies several eV lower, so it's the distances between the lines here, the substrate's included, that compare with one. A shift is this line less the other, so that a positive one is a higher binding energy. Its initial-state part is the change in the depth of the shell's Kohn–Sham level without a hole, and its final-state part is the rest, which is negative where the hole is better screened. Satellites, multiplets and vibrations are left out.", "method": "Plane-wave PAW DFT in VASP 6.6.1, in r²SCAN, HSE06 and PBEsol, all on that one structure, with a cutoff of 450 eV, real-space projectors, Gaussian smearing of 0.05 eV, the Γ point, and the Coulomb kernel cut off across the vacuum. The PAW files are O, Si_GW, H, Mo_sv, C and N_GW. Each energy is the difference of two self-consistent total energies, with and without the hole (ΔSCF). The hole is spherical and has no spin, and the rest of the core is frozen. The runs have no spin. The electron leaves the slab. Our own classical correction turns the thin slab, with a hole in every cell, into a thick solid with one hole. It treats the hole as a charge in a layered dielectric (after Komsa and Pasquarello, Phys. Rev. Lett. 110, 095505, 2013), whose permittivity is the slab's own answer to a field in r²SCAN. With a hole the bands' fillings are held, with few or no empty bands, so VASP's warnings of too few bands and of their order are expected. The energy is minimised until a step gains under 3 meV, or for at most 16 steps (twice, if those still gain over 30), in PBEsol from the ground state's orbitals, and then in each other functional from the last one's. That aims at the state which grows out of the ground state, though where the hole pulls an empty level down, electrons can drift into it. Charges are Bader's, from critic2, and count the hole's own. They're only a rough guide to a shift, since a hole makes its atom's basin swell, and the border between two atoms of one element moves easily. So a species' gain of Bader electrons overstates what the hole draws from the slab, most of all where its atom is bonded to the surface. A bond here is a distance within about 0.4 Å of the sum of two covalent radii.", "scale": "", "known_errors": "Our lab check was on OH, water and small molecules on oxides, half of them on TiO₂. r²SCAN missed 14 measured shifts between two lines of one element in one sample by 0.30 eV on average, or 11% of their mean size (HSE06 by 0.31 eV and PBEsol by 0.29 eV), and by 1.1 at most, and had the right sign in 14 of the 14 of 0.2 eV or more. It missed 4 distances between lines of unlike elements by 0.34 eV on average, or 0.16% (HSE06 by 0.26 eV and PBEsol by 0.53 eV), and by 0.5 at most. That met our own marks. It had no case like this one, with such a species on this sort of substrate, so these values' errors may be larger. A transition metal's own line in a compound is less sure: r²SCAN missed 6 measured shifts of Ti, Cr, Fe and Co between gases by 0.45 eV on average, or 18% (HSE06 by 0.30 eV). The scale of Mo is set in a metallic crystal, and carries over to other materials less well. On such scales r²SCAN's binding energies of gases were off from measurements by -0.1 to +0.1 eV for Sn, -1.2 to -0.3 eV for Ti, -1.1 to -0.3 eV for Cr, +0.3 to +0.4 eV for Fe and +0.2 to +0.9 eV for Co (at most 0.3%), and no other element was tested. A distance between such a line and another element's has that error too, and shifts between like compounds should be surer. On the molecules by which we chose the PAW files, r²SCAN's shifts differed on average from those of all-electron PySCF, whose whole core relaxes, by 0.17 eV for Mo (3%; 4 molecules; 0.04 eV in the final-state part alone), 0.04 eV for N (1%; 8 molecules; 0.02 eV in the final-state part alone), 0.05 eV for C (1%; 10 molecules; 0.03 eV in the final-state part alone), 0.03 eV for O (2%; 8 molecules; 0.05 eV in the final-state part alone) and 0.18 eV for Si (7%; 6 molecules; 0.11 eV in the final-state part alone). In tests on a few insulators and semiconductors, a line moved by 0.03 eV on average and 0.16 at most with the holes twice as far apart, at the same coverage (21 holes, in PBEsol); by 0.03 eV on average and 0.10 at most with a thicker slab (9 holes, in PBEsol); by 0.01 eV on average and 0.08 at most with a finer k-mesh (15 holes, in PBEsol); by 0.03 eV on average and 0.13 at most with a cutoff of 600 eV and exact projectors (9 holes, in r²SCAN). Between our thin slabs of one compound, the distance of the substrate's own lines from each other varies by up to about 0.4 eV (0.7 in SrTiO₃). No shift of a surface species from a free molecule was checked against measurements, and such a one also has the error of the face's vacuum level. The lines are for this coverage, and include the field of the species in the other cells. In three PBEsol tests outside metals, a quarter of the coverage moved a line by 0.14 to 0.37 eV, or 14 to 27% of the species' change to the vacuum level. A line also depends on its structure: bonds 0.02 Å shorter moved one molecule's Hf 4f by 0.22 eV.", "substrate": {"about": "Its own lines are of a hole on one atom near the clean slab's middle, which is only 5 Å under its outermost atoms, moved by their initial-state shifts to the mean of that element's atoms there.", "binding_energy_eV": {"Si 2p3/2": {"r²SCAN": 108.86, "HSE06": 108.91, "PBEsol": 108.59}, "O 1s": {"r²SCAN": 538.2, "HSE06": 538.17, "PBEsol": 538.16}}, "standard_deviation_of_those_atoms'_levels_in_r²SCAN_eV": {"Si": 0.18, "O": 0.16}, "electronic_permittivity_in_the_slab's_middle_in_r²SCAN": 2.3, "change_of_the_vacuum_level_from_the_clean_face's_in_r²SCAN_eV": -0.35}, "lines": [{"line": "Mo 3d5/2", "atom": "Mo1", "which_is": "Mo in C12H31MoN4, bonded to 4 N, and to O of the surface", "atoms_like_it_with_itself": 1, "bond_lengths_ang": {"N": [1.74, 1.78, 1.97, 2.35], "surface O": [2.08]}, "height_over_the_clean_face's_outermost_heavy_atom_ang": 1.2, "binding_energy_eV": {"r²SCAN": 235.78, "HSE06": 236.37, "PBEsol": 235.41}, "shifts": [{"from": "free Mo(NtBu)2(NMe2)2's Mo bonded to 4 N", "eV": {"r²SCAN": 0.6, "HSE06": 0.61, "PBEsol": 0.57}, "initial-state_part_in_r²SCAN_eV": 1.14, "final-state_part_in_r²SCAN_eV": -0.54}], "in_r²SCAN": {"bader_charge_without_and_with_the_hole_e": [2.29, 1.96], "species'_gain_of_bader_electrons_with_the_hole": 0.14, "correction_for_the_hole's_images_already_included_eV": 1.6}}, {"line": "N 1s", "atom": "N2", "which_is": "N in C12H31MoN4, bonded to H, 2 C and Mo", "atoms_like_it_with_itself": 1, "bond_lengths_ang": {"H": [1.02], "C": [1.47, 1.48], "Mo": [2.35]}, "height_over_the_clean_face's_outermost_heavy_atom_ang": -0.4, "binding_energy_eV": {"r²SCAN": 405.17, "HSE06": 405.26, "PBEsol": 405.23}, "shifts": [{"from": "free Mo(NtBu)2(NMe2)2's N bonded to 2 C and Mo", "eV": {"r²SCAN": 2.11, "HSE06": 2.14, "PBEsol": 1.98}, "initial-state_part_in_r²SCAN_eV": 1.94, "final-state_part_in_r²SCAN_eV": 0.17}], "in_r²SCAN": {"bader_charge_without_and_with_the_hole_e": [-1.14, -1.2], "species'_gain_of_bader_electrons_with_the_hole": 0.05, "correction_for_the_hole's_images_already_included_eV": 1.51}}, {"line": "C 1s", "atom": "C3", "which_is": "C in C12H31MoN4, bonded to 3 H and N", "atoms_like_it_with_itself": 4, "bond_lengths_ang": {"H": [1.09, 1.1, 1.1], "N": [1.45]}, "height_over_the_clean_face's_outermost_heavy_atom_ang": 2.5, "binding_energy_eV": {"r²SCAN": 290.72, "HSE06": 290.71, "PBEsol": 290.69}, "shifts": [{"from": "free Mo(NtBu)2(NMe2)2's C bonded to 3 H and N", "eV": {"r²SCAN": -0.04, "HSE06": -0.07, "PBEsol": -0.05}, "initial-state_part_in_r²SCAN_eV": 0.49, "final-state_part_in_r²SCAN_eV": -0.53}], "in_r²SCAN": {"bader_charge_without_and_with_the_hole_e": [0.33, -0.75], "species'_gain_of_bader_electrons_with_the_hole": 0.07, "range_of_the_like_atoms'_initial-state_shifts_from_this_one_eV": [-0.08, 0.29], "correction_for_the_hole's_images_already_included_eV": 1.62}}, {"line": "N 1s", "atom": "N4", "which_is": "N in C12H31MoN4, bonded to C and Mo", "atoms_like_it_with_itself": 2, "bond_lengths_ang": {"C": [1.46], "Mo": [1.78]}, "hydrogen_bonds": ["accepted from O, 1.88 Å from the H"], "height_over_the_clean_face's_outermost_heavy_atom_ang": 1.7, "binding_energy_eV": {"r²SCAN": 402.28, "HSE06": 402.38, "PBEsol": 402.47}, "shifts": [{"from": "free Mo(NtBu)2(NMe2)2's N bonded to C and Mo", "eV": {"r²SCAN": 0.21, "HSE06": 0.18, "PBEsol": 0.19}, "initial-state_part_in_r²SCAN_eV": 0.77, "final-state_part_in_r²SCAN_eV": -0.56}], "in_r²SCAN": {"bader_charge_without_and_with_the_hole_e": [-1.16, -1.1], "species'_gain_of_bader_electrons_with_the_hole": 0.13, "range_of_the_like_atoms'_initial-state_shifts_from_this_one_eV": [0.0, 0.18], "correction_for_the_hole's_images_already_included_eV": 1.59}}, {"line": "N 1s", "atom": "N5", "which_is": "N in C12H31MoN4, bonded to 2 C and Mo", "atoms_like_it_with_itself": 1, "bond_lengths_ang": {"C": [1.45, 1.45], "Mo": [1.97]}, "height_over_the_clean_face's_outermost_heavy_atom_ang": 2.0, "binding_energy_eV": {"r²SCAN": 403.02, "HSE06": 403.03, "PBEsol": 403.21}, "shifts": [{"from": "free Mo(NtBu)2(NMe2)2's N bonded to 2 C and Mo", "eV": {"r²SCAN": -0.04, "HSE06": -0.1, "PBEsol": -0.03}, "initial-state_part_in_r²SCAN_eV": 0.6, "final-state_part_in_r²SCAN_eV": -0.64}], "in_r²SCAN": {"bader_charge_without_and_with_the_hole_e": [-1.18, -1.17], "species'_gain_of_bader_electrons_with_the_hole": 0.09, "correction_for_the_hole's_images_already_included_eV": 1.6}}, {"line": "C 1s", "atom": "C6", "which_is": "C in C12H31MoN4, bonded to N and 3 C", "atoms_like_it_with_itself": 2, "bond_lengths_ang": {"N": [1.46], "C": [1.53, 1.53, 1.53]}, "height_over_the_clean_face's_outermost_heavy_atom_ang": 2.7, "binding_energy_eV": {"r²SCAN": 291.01, "HSE06": 291.1, "PBEsol": 291.1}, "shifts": [{"from": "free Mo(NtBu)2(NMe2)2's C bonded to N and 3 C", "eV": {"r²SCAN": 0.02, "HSE06": 0.01, "PBEsol": -0.01}, "initial-state_part_in_r²SCAN_eV": 0.47, "final-state_part_in_r²SCAN_eV": -0.45}], "in_r²SCAN": {"bader_charge_without_and_with_the_hole_e": [0.44, -0.68], "species'_gain_of_bader_electrons_with_the_hole": 0.07, "range_of_the_like_atoms'_initial-state_shifts_from_this_one_eV": [0.0, 0.26], "correction_for_the_hole's_images_already_included_eV": 1.64}}, {"line": "C 1s", "atom": "C7", "which_is": "C in C12H31MoN4, bonded to 3 H and C", "atoms_like_it_with_itself": 6, "bond_lengths_ang": {"H": [1.09, 1.09, 1.09], "C": [1.53]}, "height_over_the_clean_face's_outermost_heavy_atom_ang": 4.1, "binding_energy_eV": {"r²SCAN": 289.85, "HSE06": 289.88, "PBEsol": 289.86}, "shifts": [{"from": "free Mo(NtBu)2(NMe2)2's C bonded to 3 H and C", "eV": {"r²SCAN": -0.02, "HSE06": -0.04, "PBEsol": -0.05}, "initial-state_part_in_r²SCAN_eV": 0.38, "final-state_part_in_r²SCAN_eV": -0.4}], "in_r²SCAN": {"bader_charge_without_and_with_the_hole_e": [0.01, -1.1], "species'_gain_of_bader_electrons_with_the_hole": 0.07, "range_of_the_like_atoms'_initial-state_shifts_from_this_one_eV": [-0.1, 0.25], "correction_for_the_hole's_images_already_included_eV": 1.68}}, {"line": "O 1s", "atom": "O8", "which_is": "surface O bonded to Si, and to Mo of the species", "atoms_like_it_with_itself": 1, "bond_lengths_ang": {"Si": [1.6], "species Mo": [2.08]}, "hydrogen_bonds": ["accepted from O, 1.91 Å from the H"], "height_over_the_clean_face's_outermost_heavy_atom_ang": -0.7, "binding_energy_eV": {"r²SCAN": 536.29, "HSE06": 536.28, "PBEsol": 536.37}, "shifts": [{"from": "the substrate's own line", "eV": {"r²SCAN": -1.91, "HSE06": -1.89, "PBEsol": -1.79}, "initial-state_part_in_r²SCAN_eV": -1.07, "final-state_part_in_r²SCAN_eV": -0.84}], "in_r²SCAN": {"bader_charge_without_and_with_the_hole_e": [-1.49, -0.87], "correction_for_the_hole's_images_already_included_eV": 1.5}}], "agreement_of_the_functionals": {"shifts_whose_sign_they_agree_on": 4, "shifts_whose_sign_they_disagree_on": 0, "other_shifts_within_0.1_eV_of_zero_in_one_or_more": 4, "their_mean_span": "0.06 eV, or 10% of the shifts' mean size"}, "clean_face's_top_atoms'_binding_energies_in_r²SCAN_eV": ["O bonded to H and Si, 0.0 Å deep: 537.80", "O bonded to H and Si, 0.4 Å deep: 538.92", "O bonded to 2 Si, 2.8 Å deep: 538.15"], "structure": {"about": "In Å, with z along the outward normal. The atoms with lines are numbered, and the rest of the species and the slab's nearest atoms follow.", "cell_ang": [[16.904, 0.0, 0.0], [-0.008, 17.164, 0.0], [0.0, 0.0, 26.0]], "atoms": ["Mo1 0.00 0.00 0.00", "N2 0.35 -1.69 -1.59", "C3 1.07 2.51 1.37", "N4 -1.61 -0.60 0.49", "N5 -0.06 1.79 0.84", "C6 -2.42 -1.12 1.58", "C7 -1.75 -0.78 2.91", "O8 0.04 0.96 -1.85", "H -0.12 -1.30 -2.41", "C 2.10 -2.71 1.93", "C 2.32 -1.20 1.81", "C 3.71 -0.90 1.22", "C 2.20 -0.56 3.20", "N 1.30 -0.65 0.96", "H 2.22 -3.21 0.97", "H 1.10 -2.93 2.31", "H 2.84 -3.14 2.62", "H 3.85 0.17 1.12", "H 4.48 -1.29 1.88", "H 3.83 -1.37 0.24", "H 1.22 -0.74 3.63", "H 2.36 0.52 3.14", "H 2.96 -0.98 3.86", "C -2.56 -2.64 1.46", "C -3.80 -0.45 1.51", "H -3.05 -2.92 0.52", "H -1.58 -3.12 1.49", "H -3.16 -3.03 2.29", "H -3.71 0.63 1.60", "H -4.31 -0.69 0.58", "H -4.43 -0.81 2.34", "H -1.58 0.29 2.99", "H -0.79 -1.29 2.99", "H -2.38 -1.10 3.75", "C -1.25 2.61 0.80", "H -1.09 3.52 0.20", "H -2.10 2.07 0.38", "H -1.51 2.95 1.82", "H 1.29 3.41 0.78", "H 1.96 1.88 1.37", "H 0.86 2.84 2.40", "C 1.78 -1.82 -1.92", "C -0.22 -3.02 -1.32", "H 2.22 -0.83 -2.07", "H 1.92 -2.41 -2.83", "H 2.28 -2.31 -1.09", "H -1.30 -2.95 -1.23", "H 0.19 -3.39 -0.38", "H 0.04 -3.73 -2.12", "Si 0.71 2.24 -2.52", "H -2.69 -1.06 -0.98", "H -1.70 1.47 -2.42", "O -3.26 -1.59 -1.58", "O 3.13 0.95 -3.70", "O 0.83 1.92 -4.15", "O 1.09 -0.69 -4.74", "O -0.20 3.59 -2.41", "O -2.65 4.51 -1.78", "O 2.23 2.58 -1.95", "O -2.34 2.12 -2.77", "H -4.02 3.34 -1.26", "O -1.56 -5.12 -4.09", "Si 1.84 0.78 -4.69", "O -0.60 -2.75 -5.14", "Si -1.77 3.63 -2.85", "O -4.73 2.69 -1.16", "O 1.57 -6.57 -2.43", "O -4.89 0.34 -2.50", "Si -0.08 -1.31 -5.71", "O -2.94 -0.51 -3.97", "H -2.82 5.43 -1.98", "Si -4.02 -0.97 -2.85", "O -0.94 -7.03 -2.41"]}, "run_times": ["the ground state of a slab in VASP, in PBEsol and then r²SCAN and then HSE06, with its answer to a field (249 atoms): 11,455 s on 16 vCPUs (AMD EPYC).", "a core hole of a slab in VASP, in PBEsol and then r²SCAN and then HSE06, 8 runs (249 atoms): 4,967 to 5,769 s each on 16 vCPUs (AMD EPYC, Intel Xeon)."]}